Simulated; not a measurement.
{"formula": "NaTcF5", "space_group": "C2/c", "property": "a calculation that gave no result", "of": {"calculation": "magnetocrystalline anisotropy", "settings": {"functional": "r2SCAN", "self-consistent": false}}, "method": {"name": "magnetocrystalline anisotropy, for the crystal as relaxed in r²SCAN", "program": "dft"}, "notes": ["The remaining notes are on the crystal's structure and ground state.", "r²SCAN can choose the wrong magnetic order, or give one to a crystal that really has none."], "caution": "The crystal's structure or ground state is in some doubt; see the notes after the results.", "structure": {"cell": {"a": 9.079, "b": 6.619, "c": 7.741, "beta": 115.23}, "sites": [["Na", "4e", 0, 0.4755, 0.25], ["Tc", "4a", 0, 0, 0], ["F", "4e", 0, 0.0711, 0.25], ["F", "8f", 0.0215, 0.2858, 0.9733], ["F", "8f", 0.2308, 0.0321, 0.6218]], "relaxed_in": "r²SCAN", "starting_structure": "a calculated one from the Alexandria database"}, "ground_state": {"method": "r²SCAN", "program": "dft", "energy_above_hull_meV_per_atom": 14, "magnetic_order": "antiferromagnetic"}, "notes_on_the_results": {"notes": ["The anisotropy is not settled, since second variation couldn't be solved, and self-consistent runs alone aren't made for an order of so low a symmetry. The finest k-mesh has 48 points, with a smearing of 0.05 eV.", "The remaining notes are on the crystal's structure and ground state.", "Without a U, the gap in r²SCAN of a compound with moments on an open d shell can be several times too narrow."]}, "run_times": {"this_calculation": ["r²SCAN single point with force-theorem magnetic anisotropy, stopped by an error (14 atoms, 48 k-points, spin-polarised): 24 s on 16 vCPUs (Intel Xeon).", "r²SCAN single point (14 atoms, 48 k-points, spin-polarised): 58 s on 4 vCPUs (Intel Xeon).", "pymatgen, Ewald sums of magnetic dipoles: 1 s on 4 vCPUs (AMD EPYC).", "Together these used 10 vCPU-minutes."]}}